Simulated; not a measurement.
{"formula": "Sr2Bi2S5", "space_group": "P-3m1", "property": "orbital make-up of the electronic states", "method": {"name": "r²SCAN+rVV10, with Löwdin's projections of the states", "program": "our DFT code", "known_error": "In our tests on 61 crystals, our DFT code and VASP agreed within 0.05 eV on a centre and 1 point on a share nine times in ten, but another choice of orbitals often changes a share by 10 to 60% of itself, and typically moves a centre by 0.1 eV, or by 0.3 for an early metal's d and 0.7 for a metal's p."}, "notes": ["Our DFT code projects the states on free atoms' orbitals, made orthogonal by Löwdin's method, and our own script averages over energy, so counts and shares are approximate.", "A shell's centre is the mean energy of the middle 80% of its filled states, over all its element's atoms, and its marks are the means around their 10% and 90% points. Its count includes its share of the bonds, so a formally empty shell has one too.", "Energies are from the valence-band top, and states are counted down to −17 eV. A shell may have gaps between its marks, so its centre is a mean and needn't be a level. Weight in a distant band can pull a mark far out, and the centre too.", "The shares of the highest filled and the lowest empty state are means over any states that are degenerate with them. Those within 0.3 eV can differ, since a flatter band nearby can outweigh that state.", "The rest of the states lies in shells that aren't named, such as most elements' outer s, or in no orbital, as between the atoms. Most metals' empty p shells aren't projected on, so their neighbours' counts and shares take in part of that weight.", "The empty d shell of Sr is projected on for the shares, and not for the counts.", "The d shell of Sr is wide enough to take in part of the neighbours' states, so its weight in the filled states can be too high.", "These states are calculated without spin–orbit coupling, which would split Bi 6p.", "The remaining notes are on the crystal's structure and ground state.", "Without spin–orbit coupling, the gap in r²SCAN+rVV10 of a compound of Pb, Bi or Po can be far wider than the real one, as it is in PbTe and Bi₂Te₃.", "With spin–orbit coupling a gap in r²SCAN+rVV10 is usually too narrow, so it needn't be nearer the real one than the gap without."], "structure": {"cell": {"a": 4.129, "c": 16.234}, "sites": [["Sr", "2d", "1/3", "2/3", 0.1094], ["Bi", "2c", 0, 0, 0.3321], ["S", "1a", 0, 0, 0], ["S", "2d", "1/3", "2/3", 0.4157], ["S", "2d", "1/3", "2/3", 0.7826]], "relaxed_in": "r²SCAN+rVV10", "starting_structure": "a calculated one, made by putting other elements into a structure from the Materials Project or the Crystallography Open Database and relaxing it with the learned potential PET-OMat"}, "values": {"filled_shells": {"Bi 6s": {"electrons_per_atom": 2.0, "centre_eV": -10.02, "lower_mark_eV": -13.4, "upper_mark_eV": -3.2}, "Bi 6p": {"electrons_per_atom": 2.2, "centre_eV": null, "lower_mark_eV": null, "upper_mark_eV": -2.0}, "S 3p": {"electrons_per_atom": 5.0, "centre_eV": -2.12, "lower_mark_eV": -3.9, "upper_mark_eV": -0.9}}, "shares_within_0.3_eV_of_the_valence_band_top_percent": {"S 3p": 85, "Bi 6s": 9, "Bi 6p": 2, "Sr 4d": 1, "the rest": 3}, "shares_within_0.3_eV_of_the_conduction_band_bottom_percent": {"Bi 6p": 67, "S 3p": 10, "Sr 4d": 2, "the rest": 22}, "shares_of_the_highest_filled_state_percent": {"S 3p": 89, "Bi 6s": 8, "the rest": 3}, "shares_of_the_lowest_empty_state_percent": {"Bi 6p": 70, "S 3p": 5, "the rest": 26}}, "ground_state": {"method": "r²SCAN+rVV10", "program": "our DFT code", "energy_above_hull_meV_per_atom": 57, "magnetic_order": "none"}, "notes_on_the_results": {"notes": ["Part of Bi 6p lies far down, among the s bands, which pull its lower mark down to −11.6 eV, and can pull its centre too, which comes out at −4.13 eV, so neither is given as a value."]}, "run_times": {"this_property": ["Our DFT code, r²SCAN+rVV10 single point with density of states, 2 runs (9 atoms, 147 k-points, 1,024-point k-mesh for the density of states): 14 to 17 s each on 16 vCPUs (AMD EPYC).", "Of these, the runs added for the analysis of the shells (methods run: r²SCAN+rVV10) used 3.7 vCPU-minutes.", "Of these, the runs added for the analysis of the band edges (methods run: r²SCAN+rVV10) used 4.5 vCPU-minutes.", "A calculation may also rest on runs that weren't added for it."]}}